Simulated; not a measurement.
{"formula": "RbCdClF2", "space_group": "P4mm", "property": "effective masses", "method": {"name": "r²SCAN without spin–orbit coupling or phonons, as the bare bands' conductivity masses, averaged over each edge's carriers at 300 K", "program": "The DFT code and BoltzTraP2 26.3.1", "known_error": "We have no test on bands as narrow as its holes', whose masses depend strongly on the functional, and whose real carriers often hop as small polarons, while in our tests the electrons' masses of 12 semiconductors were 8% off HSE06's."}, "notes": ["A carrier's mass is the harmonic mean over directions.", "The distance to the next band is the least at one k-point, among the states within 0.1 eV of the edge.", "Spin–orbit coupling splits a degenerate valence top, and can make the holes' density-of-states mass lighter.", "Values are capped at 50 mₑ. A heavier mass is only rough, and the interpolation's noise can make it far too light.", "The remaining notes are on the crystal's structure and ground state.", "The gap of a halide in r²SCAN is typically 25 to 35% too narrow, by our tests."], "values": {"electron_mass_mₑ": 0.46, "electron_masses_by_direction_mₑ": {"in the ab plane": 0.48, "along c": 0.42}, "electron_density_of_states_mass_mₑ": 0.45, "effective_density_of_conduction_states_at_300_K_per_cm3": 7.6e+18, "conduction_bottom_at": "Γ", "distance_to_the_next_conduction_band_eV": 3.97, "hole_mass_mₑ": 5.4, "hole_masses_by_direction_mₑ": {"in the ab plane": 3.6, "along c": "over 50"}, "hole_density_of_states_mass_mₑ": 15, "effective_density_of_valence_states_at_300_K_per_cm3": 1.4e+21, "valence_top_at": "Z", "distance_to_the_next_valence_band_eV": 0.0}, "structure": {"cell": {"a": 4.273, "c": 6.203}, "sites": [["Rb", "1a", 0, 0, 0], ["Cd", "1b", 0.5, 0.5, 0.3938], ["Cl", "1b", 0.5, 0.5, 0.7947], ["F", "2c", 0.5, 0, 0.2947]], "relaxed_in": "r²SCAN", "starting_structure": "a calculated one, made by putting other elements into a structure from the Materials Project or the Crystallography Open Database and relaxing it with the learned potential PET-OMat"}, "ground_state": {"method": "r²SCAN", "program": "dft", "energy_above_hull_meV_per_atom": 53, "magnetic_order": "none"}, "notes_on_the_results": {"notes": ["The valence band comes within 0.02 eV of its top at Γ too.", "Holes, whose edge lies at Z: 3.61 mₑ in the ab plane and 460 along c, with a harmonic mean of 5.39. Their band comes within 0.02 eV of that edge at Γ, where the gap counts as direct. Their density-of-states mass, with all bands and valleys, is 14.6 mₑ. Two bands meet at the edge, to within 5 meV."]}, "run_times": {"this_property": ["r²SCAN single point with band energies, 7 runs (5 atoms, 96 k-points): from 4 s (bands at 19 k-points) to 21 s (bands at 60 k-points) on 4 vCPUs (Intel Xeon), summing to 93 s.", "BoltzTraP2, band interpolation and Boltzmann transport (5 atoms, 5 bands, 389 irreducible k-points): 26 s on 4 vCPUs (Intel Xeon).", "Together these used 7.9 vCPU-minutes."]}}